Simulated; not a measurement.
{"formula": "KPb2Br5", "space_group": "I4/mcm", "property": "Seebeck coefficient against doping and temperature", "of": {"carriers": "electrons"}, "method": {"name": "Boltzmann equation at a constant relaxation time, on r²SCAN's bands with spin–orbit coupling and without rVV10", "program": "The DFT code and BoltzTraP2 26.3.1", "known_error": "In our only tests with gaps over 1 eV in r²SCAN, on three oxides and TiCoSb, whose gaps reach 2.2 eV, it fell short of all 14 measured coefficients, typically by a third."}, "notes": ["BoltzTraP2 interpolated the bands from 134 k-points that symmetry leaves distinct, and misses further points near the edges by about 1 meV.", "Each mass is that of one parabolic band with as many electrons and the same conductivity or Seebeck coefficient.", "While one sign of carrier conducts, the coefficient depends on how the relaxation time changes with energy, and not on its length. The second set of values has scattering in proportion to the density of states, which in doped crystals missed measurements by more, nearly always falling short, and sometimes had the wrong sign.", "The highest power factor is sought among the dopings of 10¹⁷ to 10²¹ per cm³ that give the coefficient the carriers' own sign, and leave the Fermi level within 0.5 eV of the gap.", "Doping only moves the Fermi level in the static crystal's bands, which is crude at 10²¹ per cm³. Phonon drag and polarons are left out, and whether the crystal can be so doped or so heated isn't calculated.", "The remaining notes are on the crystal's structure and ground state.", "Without spin–orbit coupling, the gap in r²SCAN+rVV10 of a halide of Tl or Pb is typically about 10% too narrow.", "With spin–orbit coupling a gap in r²SCAN+rVV10 is usually too narrow, so it needn't be nearer the real one than the gap without."], "caution": "Some of these results are doubtful; see the notes after them.", "values": {"net_doping_per_cm3": [1e+18, 1e+19, 1e+20, 1e+21], "seebeck_coefficient_microvolt_per_K": {"300 K": [-522, -325, -139, -43], "600 K": [-606, -409, -217, -78], "900 K": [-665, -467, -272, -106]}, "seebeck_coefficient_with_scattering_by_density_of_states_microvolt_per_K": {"300 K": [-476, -280, -103, 24], "600 K": [-554, -356, -163, 3], "900 K": [-604, -406, -209, -31]}, "seebeck_coefficient_by_axis_microvolt_per_K": {"a": {"300 K": [-522, -325, -139, -43], "600 K": [-607, -409, -217, -78], "900 K": [-665, -467, -272, -105]}, "c": {"300 K": [-487, -288, -98, -54], "600 K": [-576, -379, -192, -108], "900 K": [-672, -474, -287, -172]}}, "conductivity_over_relaxation_time_1e18_per_ohm_m_s": {"300 K": [0.036, 0.35, 3.2, 17], "600 K": [0.027, 0.27, 2.5, 15], "900 K": [0.02, 0.2, 1.9, 13]}, "conductivity_over_relaxation_time_by_axis_1e18_per_ohm_m_s": {"a": {"300 K": [0.053, 0.52, 4.8, 25], "600 K": [0.04, 0.4, 3.7, 22], "900 K": [0.029, 0.29, 2.8, 19]}, "c": {"300 K": [0.0016, 0.015, 0.11, 0.4], "600 K": [0.0009, 0.0088, 0.075, 0.39], "900 K": [0.00061, 0.0061, 0.056, 0.4]}}, "fermi_level_above_the_conduction_band_bottom_eV": {"300 K": [-0.1, -0.04, 0.04, 0.22], "600 K": [-0.25, -0.13, 0.0, 0.19], "900 K": [-0.44, -0.26, -0.07, 0.15]}, "conductivity_mass_in_electron_masses": {"300 K": [0.79, 0.8, 0.87, 1.7], "600 K": [1.0, 1.0, 1.1, 1.9], "900 K": [1.4, 1.4, 1.5, 2.2]}, "seebeck_mass_in_electron_masses": {"300 K": [1.2, 1.2, 1.2, 1.5], "600 K": [1.2, 1.2, 1.2, 1.4], "900 K": [1.3, 1.3, 1.3, 1.3]}, "highest_power_factor_over_relaxation_time_1e10_W_per_m_K2_s": {"300 K": 6.4, "600 K": 13, "900 K": 18}, "doping_at_that_power_factor_per_cm3": {"300 K": 7e+19, "600 K": 2e+20, "900 K": 4e+20}, "seebeck_coefficient_at_that_power_factor_microvolt_per_K": {"300 K": -165, "600 K": -167, "900 K": -174}, "gap_of_these_bands_eV": 2.73}, "structure": {"cell": {"a": 8.353, "c": 14.127}, "sites": [["K", "4a", 0, 0, 0.25], ["Pb", "8h", 0.1622, 0.6622, 0], ["Br", "4c", 0, 0, 0], ["Br", "16l", 0.156, 0.656, 0.3596]], "relaxed_in": "r²SCAN+rVV10", "starting_structure": "a calculated one from the Materials Cloud three-dimensional crystals database, as copied in the data set Massive Atomic Diversity"}, "ground_state": {"method": "r²SCAN+rVV10", "program": "dft", "energy_above_hull_meV_per_atom": 0, "magnetic_order": "none"}, "notes_on_the_results": {"notes": ["The bands have a gap of 2.73 eV, against a gap of 3.34 eV without spin–orbit coupling.", "Within 0.3 eV of their bottom, the conduction bands have minima at the zone-boundary point k = (0, 0, 1) (one valley) and at the zone-boundary point k = (0, 0, 1) (one valley, 0.22 eV higher). Here k is in the reciprocal axes of the conventional cell. Valleys with a barrier of under 15 meV between them count as one.", "The values without an axis are for grains of all orientations side by side. It can conduct under 5% as well along c as it does at best, so the coefficient there is of little use."]}, "run_times": {"this_property": ["r²SCAN single point, 2 runs (16 atoms): 9 s (3×3×3 k-mesh) and 13 s (75 k-points) on 4 vCPUs (AMD EPYC).", "r²SCAN single point with band energies, 3 runs (16 atoms, 3×3×3 k-mesh): from 7 s (bands at 26 k-points) to 11 s (bands at 38 k-points) on 16 vCPUs (AMD EPYC), summing to 26 s.", "r²SCAN+SOC single point with band energies, 3 runs (16 atoms, 3×3×3 k-mesh): from 13 s (bands at 12 k-points) to 55 s (bands at 81 k-points) on 16 vCPUs (AMD EPYC), summing to 2.0 min.", "BoltzTraP2, band interpolation and Boltzmann transport (16 atoms, 18 bands, 134 irreducible k-points): 4 s on 4 vCPUs (Intel Xeon).", "BoltzTraP2, band interpolation and search for valleys (16 atoms, 18 bands, 134 irreducible k-points): 2 s on 4 vCPUs (Intel Xeon).", "Together these used 40 vCPU-minutes."]}}